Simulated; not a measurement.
{"formula": "La2Pd6BSb", "space_group": "R-3m", "property": "optical response and colour of a metal", "method": {"name": "r²SCAN", "program": "dft", "known_error": "In our tests on 21 metals, its reflectance near 633 nm missed the measured one by 4 percentage points in the median, but by 19 to 28 in copper, TiN and AuAl₂, and in an earlier test by 38 in VN."}, "notes": ["The spectrum is that of independent particles, without local fields or spin–orbit coupling. The free electrons' damping isn't calculated, but taken as 0.1 eV. The transitions between bands are smeared by 0.1 eV, and their lifetimes, which would smooth peaks and dips, are left out.", "A reflectance is a flat surface's at normal incidence, and the colour is that of its mirror reflection in daylight. They and ε are means over polarisations. The film is free-standing and has that mean ε, and the sunlight is AM1.5G. The sphere is far smaller than the wavelength, and a value for a range is a mean over photon energy.", "r²SCAN misplaces the f levels of La, so the transitions from or to them are unreliable.", "The lowest plasmon is taken as the first energy at which ε₁ rises through zero with an ε₂ under 2, or under 5 if that zero is sharp. The strongest peak of energy loss can lie far higher. Over 8 eV ε₁ often grazes zero, so the plasmon can be many eV wide, and another zero could have counted. Its energy hasn't been tested against measurement."], "structure": {"cell": {"a": 5.796, "c": 20.06}, "sites": [["La", "6c", 0, 0, 0.2303], ["Pd", "18h", 0.1646, 0.8354, 0.6071], ["B", "3a", 0, 0, 0], ["Sb", "3b", 0, 0, 0.5]], "relaxed_in": "r²SCAN", "starting_structure": "a calculated one from the Alexandria database"}, "values": {"unscreened_plasma_energy_of_free_electrons_eV": 2.52, "least_unscreened_plasma_energy_over_polarisations_eV": 2.32, "polarisation_of_plasmon_and_onset": "along c", "lowest_plasmon_eV": 10.47, "interband_onset_eV": null, "reflectance_percent": {"450 nm": 40, "550 nm": 48, "633 nm": 49, "650 nm": 49}, "permittivity_at_633_nm": {"ε1": 0.83, "ε2": 17}, "interband_ε2": {"0.5 eV": 56, "0.75 eV": 30, "1 eV": 29, "1.25 eV": 26, "1.5 eV": 18, "2 eV": 17, "3 eV": 10, "5 eV": 8.5}, "colour_CIELAB": {"L*": 74, "a*": 0, "b*": 9, "C*": 9}, "sunlight_absorbed_by_an_opaque_piece_percent": 48, "daylight_through_a_10_nm_film_percent": 33, "width_of_hyperbolic_range_eV": 0.0, "absorption_of_a_small_sphere_in_water_um2_per_um3": {"400 to 700 nm": 19, "700 to 1350 nm": 6.9}, "mean_interband_ε2_from_800_to_2500_nm": 30}, "ground_state": {"method": "r²SCAN", "program": "dft", "energy_above_hull_meV_per_atom": 27, "magnetic_order": "none"}, "notes_on_the_results": {"notes": ["The free electrons' plasma energy is 2.52 eV (2.3 across c and 2.9 along c). The plasmon is given for light polarised along c, where the crystal conducts best. That polarisation's ε₁ first rises through zero at 1.62 eV, but with an ε₂ of 11 that is too damped to count as a plasmon. The lowest zero that is sharp, or has little loss, is the plasmon at 10.47 eV.", "For light polarised along c, the ε₂ of the transitions between bands is already over 1 at 0.3 eV, the lowest energy that is looked at, so no onset is given. A clear window, in which it stays under 1 just above the plasmon, is looked for only where the plasmon lies under 5 eV.", "At 633 nm, by axis, ε is −0.76 + 20i across c and 4.0 + 11i along c. Depending on the polarisation, it reflects 55% across c and 38% along c, a contrast of 17 points.", "The absorption of a small sphere of it in water has no strong, clear peak between 0.5 and 5 eV, but rises to 53 μm² per μm³ by 5 eV. The sphere's plasmon needs ε₁ near −3.5 and a small ε₂.", "From 0.51 eV to 1.23 eV, ε₁ is negative for one polarisation and positive for another, and that is the widest of several such stretches. But to count as hyperbolic it has to be larger in size than ε₂ in both, and no such range is 0.05 eV wide. Within that stretch it comes nearest at 0.92 eV, where ε is 15 + 29i across c and −14 + 19i along c."]}, "run_times": {"this_property": ["r²SCAN single point with independent-particle optics (10 atoms, 320 k-points, 186 bands, k·p interpolation between the k-points): 2.4 min on 4 vCPUs (AMD EPYC)."]}}